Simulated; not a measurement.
{"formula": "Na2BaCuV2O8", "space_group": "C2/c", "property": "band gap and magnetic moments under pressure", "method": {"name": "r²SCAN, from cells of slightly less and more volume with the shape and atoms relaxed, at 0 K", "program": "dft", "known_error": "In our tests of r²SCAN on nine mostly stiff crystals without moments, the gap's dE/d ln V was on average 1.0 eV from the measured one and its dE/dP 7 meV per GPa, though a soft crystal's error per GPa can be many times that, and those tests say nothing of a magnet's slopes."}, "notes": ["The remaining notes are on the crystal's structure and ground state.", "r²SCAN can choose the wrong magnetic order, or give one to a crystal that really has none."], "caution": "Some of these results are doubtful; see the notes after them.", "values": {"gap_slope_with_pressure_meV_per_GPa": null, "gap_slope_with_log_volume_eV": null, "least_direct_gap_slope_with_log_volume_eV": null, "log_moment_slope_with_log_volume": 0.14, "hydrostatic_bulk_modulus_GPa": 72.2}, "structure": {"cell": {"a": 9.352, "b": 5.712, "c": 13.994, "beta": 92.92}, "sites": [["Na", "8f", 0.1608, 0.4267, 0.0882], ["Ba", "4e", 0, 0.8837, 0.25], ["Cu", "4a", 0, 0, 0], ["V", "8f", 0.1776, 0.4194, 0.3716], ["O", "8f", 0.0555, 0.1953, 0.3944], ["O", "8f", 0.1277, 0.3279, 0.9229], ["O", "8f", 0.1514, 0.1453, 0.5839], ["O", "8f", 0.1821, 0.4685, 0.253]], "relaxed_in": "r²SCAN", "starting_structure": "a measured one from the Crystallography Open Database"}, "ground_state": {"method": "r²SCAN", "program": "dft", "energy_above_hull_meV_per_atom": 1, "band_gap_eV": 1.76, "magnetic_order": "antiferromagnetic"}, "notes_on_the_results": {"notes": ["With 2% less and more volume (steps of 0.02 in ln V), and the shape and atoms relaxed, in the same magnetic order, the pressure changes by +1.52 and −1.37 GPa, which is a bulk modulus of 72.2 GPa. Each 1% of volume changes a by 0.31%, b by 0.41% and c by 0.29%, and the angles too.", "The r²SCAN gap changes by −26 meV when squeezed and by −8 meV when stretched. Those make no single slope. The squeezed side alone gives a dE/d ln V of 1.30 eV and the stretched side −0.40, and neither counts as a result.", "The least direct gap changes by −19 meV when squeezed and by −11 meV when stretched. Those make no single slope. The squeezed side alone gives a dE/d ln V of 0.97 eV and the stretched side −0.55, and neither counts as a result.", "The integral of the spin density's size, which is 0.08 μB per atom, changes by −0.29% when squeezed and by +0.29% when stretched, so d ln m/d ln V is 0.14.", "The remaining notes are on the crystal's structure and ground state.", "Without a U, the gap in r²SCAN of a compound with moments on an open d shell can be several times too narrow."]}, "run_times": {"this_property": ["r²SCAN relaxation in a fixed cell, 7 runs (56 atoms, 48 k-points, spin-polarised): from 64 s (2 steps) to 1.8 min (5 steps) on 16 vCPUs (AMD EPYC), summing to 10 min.", "r²SCAN single point with band energies, 3 runs (56 atoms, 48 k-points, spin-polarised): from 51 s (bands at 27 k-points) to 1.7 min (bands at 42 k-points) on 16 vCPUs (AMD EPYC), summing to 4.1 min.", "Together these used 3.8 vCPU-hours."]}}